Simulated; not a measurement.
{"material": "bilayer PdAsS", "family": "van der Waals bilayers", "design": {"layer": "PdAsS"}, "joint": "bilayer PdAsS", "method": "Two layers in vacuum, at 0 K, with their atoms and lattice relaxed in r²SCAN+rVV10 (PAW, 500 eV, and 700 eV for the lattice). They are also pressed up to 1.2 Å closer and relaxed again, and the lower minimum is kept. Stiffnesses are those between the layers' centres of mass, with each plane of atoms free to move as a whole, and that for shear is the mean of two directions. The parted layers keep the joint's lattice. Where a crystal has two unlike gaps that alternate, only one is calculated. Band gaps are found on a k-mesh, where any spin–orbit shift is r²SCAN's, and any shift to HSE06 is interpolated from a mesh that may be coarser. Energies and forces have no spin–orbit coupling or dipole correction. No other stacking, magnetic order or charge-density wave is sought.", "check_against_measurements": {"summary": "Against the shear modes of few-layer graphene, hBN and 18 stacks of chalcogenides, measured by Raman scattering or pump and probe, the mean shear stiffness was 38% off in a change between two of them, and it met the check's bar only without Bi₂Te₃ (Zhao et al., 2014), which had been set aside beforehand. It was too low in every case, and by 26 to 62% in the tellurides, among them MnBi₂Te₄ (Bartram et al., 2022), the only magnet or ternary, and one crystal's softer direction was threefold off (Froehlicher et al., 2017). Against breathing modes the normal stiffness was too low in 17 of 20 crystals, and most of its error is from Bi₂Te₃ and MnBi₂Te₄, whose measurements others contradict. The gap was 0.15 Å wider on average than 26 bulk crystals' (Crystallography Open Database), or 0.08 Å without the four whose outermost atoms are pnictogens. The work of separation missed its bar, and at 0.19 J/m² off in a change did no better than predicting none.", "properties": {"shear stiffness": {"bar": "met", "least_change_taken_as_resolved": "40%"}, "normal stiffness": {"bar": "missed, with an error in a change of 76% on all 20 crystals, against a bar of 28%, and 104% for predicting no change", "least_change_taken_as_resolved": "80%"}, "gap between the layers": {"bar": "missed, with an error in a change of 0.33 Å, against a bar of 0.15, and 0.64 for predicting no change", "least_change_taken_as_resolved": "0.35 Å"}}, "failed": {"work of separation": "an error in a change of 0.19 J/m², against a bar of 0.10 and 0.19 for predicting no change"}}, "start": "The layers began as they lie in a library's structure of the crystal, which a learned potential had relaxed. The library doesn't list that structure as measured. Their gap began at 3.00 Å. Once relaxed, they were pressed 0.9 Å closer and relaxed again, which led to the same energy, within 0.002 J/m².", "spins": "The calculation has no spin polarisation.", "k_mesh": [9, 9], "values": {"normal_stiffness_GPa_per_nm": 80.8, "breathing_mode_per_cm": 32.9, "breathing_mode_share_of_rigid_motion": 0.98, "shear_stiffness_GPa_per_nm": 11.4, "shear_modes_per_cm": [9.5, 14.8], "gap_between_outermost_nuclei_angstrom": 2.561, "nearest_atoms": "S–Pd", "nearest_distance_angstrom": 3.28, "work_of_separation_J_per_m2": 0.451, "rigid_pull_angstrom_and_J_per_m2": [[-0.359, 0.0961], [-0.179, 0.0195], [0.001, 0.0], [0.181, 0.0135], [0.361, 0.0445], [0.541, 0.0836], [0.721, 0.1249], [0.901, 0.1649], [1.081, 0.2019]], "one_layer_as_it_lies_in_the_joint": {"method": "HSE06 plus r²SCAN's spin–orbit shift", "band_gap_eV": 1.75}, "bilayer": {"method": "HSE06 plus r²SCAN's spin–orbit shift", "band_gap_eV": 1.57}}, "structure_before_relaxing": {"lattice_angstrom": [[5.8726, 0.0, 0.0], [0.0, 5.9266, 0.0], [0.0, 0.0, 25.92]], "symbols": ["As", "As", "Pd", "Pd", "S", "Pd", "Pd", "S", "S", "As", "As", "S", "As", "As", "Pd", "Pd", "S", "S", "Pd", "Pd", "S", "As", "As", "S"], "positions_angstrom": [[3.683, 1.265, 8.0], [3.683, 1.699, 10.488], [4.457, 4.952, 7.565], [1.416, 1.989, 7.565], [5.111, 2.745, 7.026], [1.416, 0.974, 10.923], [4.457, 3.938, 10.923], [5.111, 0.218, 11.462], [0.761, 5.709, 7.026], [2.189, 4.228, 8.0], [2.189, 4.662, 10.488], [0.761, 3.181, 11.462], [5.126, 4.662, 15.432], [5.126, 4.228, 17.92], [1.521, 3.938, 14.997], [4.352, 0.974, 14.997], [3.698, 3.181, 14.458], [3.698, 5.709, 18.894], [4.352, 1.989, 18.355], [1.521, 4.952, 18.355], [2.175, 0.218, 14.458], [0.747, 1.699, 15.432], [0.747, 1.265, 17.92], [2.175, 2.745, 18.894]], "layer": [0, 0, 0, 0, 0, 0, 0, 0, 0, 0, 0, 0, 1, 1, 1, 1, 1, 1, 1, 1, 1, 1, 1, 1]}, "structure": {"lattice_angstrom": [[5.8261, 0.0, 0.0], [0.0, 5.8814, 0.0], [0.0, 0.0, 25.92]], "symbols": ["As", "As", "Pd", "Pd", "S", "Pd", "Pd", "S", "S", "As", "As", "S", "As", "As", "Pd", "Pd", "S", "S", "Pd", "Pd", "S", "As", "As", "S"], "positions_angstrom": [[3.657, 1.254, 8.307], [3.654, 1.687, 10.716], [4.436, 4.905, 7.945], [1.39, 1.965, 7.945], [5.076, 2.719, 7.36], [1.401, 0.972, 11.137], [4.425, 3.913, 11.137], [5.072, 0.225, 11.679], [0.75, 5.66, 7.36], [2.169, 4.195, 8.307], [2.173, 4.628, 10.716], [0.754, 3.166, 11.679], [5.086, 4.628, 15.203], [5.082, 4.195, 17.612], [1.512, 3.913, 14.782], [4.315, 0.972, 14.782], [3.667, 3.166, 14.24], [3.663, 5.66, 18.559], [4.303, 1.965, 17.974], [1.523, 4.905, 17.974], [2.159, 0.225, 14.24], [0.74, 1.687, 15.203], [0.744, 1.254, 17.612], [2.163, 2.719, 18.559]], "layer": [0, 0, 0, 0, 0, 0, 0, 0, 0, 0, 0, 0, 1, 1, 1, 1, 1, 1, 1, 1, 1, 1, 1, 1]}, "run_times": ["r²SCAN+rVV10 relaxation of the lattice in the DFT code, 2 runs (24 atoms): 560 to 1,015 s each on 16 vCPUs (AMD EPYC).", "r²SCAN+rVV10 relaxation, 3 runs (12 to 24 atoms): 50 to 196 s each on 16 vCPUs (AMD EPYC, Intel Xeon).", "r²SCAN+rVV10 single points, 13 runs (24 atoms): 114 to 570 s each on 16 vCPUs (AMD EPYC, Intel Xeon).", "r²SCAN+rVV10 band edges, 4 runs (12 to 24 atoms): 10 to 55 s each on 16 vCPUs (AMD EPYC, Intel Xeon).", "r²SCAN spin–orbit band edges (12 atoms): 108 s on 16 vCPUs (AMD EPYC).", "HSE06 band edges, 2 runs (12 to 24 atoms): 61 to 469 s each on 16 vCPUs (AMD EPYC).", "r²SCAN spin–orbit band edges (24 atoms): 440 s on 60 vCPUs (Intel Xeon)."]}